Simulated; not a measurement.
{"formula": "Ta5VW6", "space_group": "Immm", "property": "plasma frequency and Fermi velocity", "method": {"name": "r²SCAN", "program": "The DFT code and BoltzTraP2 26.3.1", "known_error": "In our tests on 28 metals, its plasma frequencies missed the measured ones by 13% in the median and were mostly too high, most of all in the magnets Fe and FeSn, at 1.7 and 2.6 times the measured."}, "notes": ["BoltzTraP2 interpolated the bands from 1178 irreducible k-points. The sums over the Fermi surface are at 300 K, without spin–orbit coupling. The plasma frequency is Drude's, unscreened. All electrons are taken to have one mean free path λ, which isn't calculated. Correlations that make electrons heavier are left out."], "structure": {"cell": {"a": 4.534, "b": 6.407, "c": 13.572}, "sites": [["Ta", "2a", 0, 0, 0], ["Ta", "4i", 0, 0, 0.3338], ["Ta", "4j", 0.5, 0, 0.1663], ["V", "2d", 0.5, 0, 0.5], ["W", "4h", 0, 0.2443, 0.5], ["W", "8l", 0, 0.2529, 0.1644]], "relaxed_in": "r²SCAN", "starting_structure": "a calculated one from the Alexandria database"}, "values": {"plasma_frequency_eV": 6.86, "rms_fermi_velocity_1e5_m_per_s": 6.07, "resistivity_times_mean_free_path_1e-16_ohm_m2": 7.29, "lowest_plasma_frequency_eV": 6.27, "highest_plasma_frequency_eV": 7.67, "resistivity_times_mean_free_path_along_best_axis_1e-16_ohm_m2": 6.01, "resistivity_times_mean_free_path_along_worst_axis_1e-16_ohm_m2": 8.23}, "ground_state": {"method": "r²SCAN", "program": "dft", "energy_above_hull_meV_per_atom": 51, "magnetic_order": "none"}, "notes_on_the_results": {"notes": ["The plasma frequency is 7.67 eV along b, 6.54 along a and 6.27 along c, with a root mean square of 6.86. On their own k-mesh, these sums have 0.80 states per eV and atom at the Fermi level.", "The resistivity times λ is 6.01 × 10⁻¹⁶ Ω m² along b, 8.08 along a and 8.23 along c, with a harmonic mean of 7.29."]}, "run_times": {"this_property": ["r²SCAN single point with band energies, 8 runs (12 atoms, 240 k-points): from 10 s (bands at 77 k-points) to 33 s (bands at 320 k-points) on 16 vCPUs, summing to 3.2 min.", "BoltzTraP2, band interpolation and Boltzmann transport, 4 runs (12 atoms, 14 bands): from 12 s (77 irreducible k-points) to 26 s (1,178 irreducible k-points) on 4 vCPUs (AMD EPYC), summing to 75 s.", "Together these used 56 vCPU-minutes."]}}